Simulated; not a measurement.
{"formula": "HfTi2Ni4Sb4", "space_group": "I-42m", "property": "surface energy and band edges", "of": {"face": "(1 0 1)", "termination": "half a plane of Sb, with Ni at 0.68 Å beneath it as cut"}, "method": {"name": "r²SCAN on a slab, with HSE06 for the band edges that are marked so", "program": "dft", "known_error": "In our tests on ten faces, ionisation energies were on average 0.4 eV off in HSE06 and 0.8 in r²SCAN, and up to 1.1 and 1.7 too low (MgO), and seven faces' affinities 0.3 and 0.4 eV off on average, and up to 0.9 and 1.2; the surface energy is untested."}, "notes": ["The slab has no spin, so any moment that Ni would take up at the face is left out.", "The band edges are the crystal's own, and leave out the face's states in the gap.", "The cut leaves half of one plane on each side, and a face that ends in a whole plane can have very different values.", "The cut breaks 10.2 Ni–Sb (2.50 to 2.61 Å), 7.7 Ti–Sb (2.93 to 2.97 Å), 5.1 Ti–Ni (2.51 Å) and 2.6 Hf–Sb (2.97 Å) bonds per nm², for the two new faces together.", "The slab is bare and stoichiometric. A learned potential (PET-OMat) chose its cut and starting positions, from which r²SCAN relaxed it, with its middle held. A reconstruction may have been missed.", "The values leave out spin–orbit coupling."], "caution": "Some of these results are doubtful; see the notes after them.", "structure": {"cell": {"a": 5.94, "c": 11.722}, "sites": [["Hf", "2a", 0, 0, 0], ["Ti", "4d", 0, 0.5, 0.25], ["Ni", "8i", 0.2403, 0.2403, 0.1323], ["Sb", "4c", 0, 0.5, 0], ["Sb", "4e", 0, 0, 0.263]], "relaxed_in": "r²SCAN", "starting_structure": "a calculated one from the Open Quantum Materials Database", "slab": {"atoms": 66, "thickness_A": 15.9, "surface_cell": {"a": 5.94, "b": 13.14, "gamma": 90.0}}}, "values": {"surface_energy_J_per_m2": 1.62, "ionisation_energy_eV": 4.78, "electron_affinity_eV": 3.99, "ionisation_energy_hse06_eV": 4.84, "electron_affinity_hse06_eV": 3.93, "gap_at_face_eV": 0.15, "filled_surface_states_above_valence_top_eV": 0.38, "empty_surface_states_below_conduction_bottom_eV": 0.27, "tensile_surface_stress_averaged_over_directions_N_per_m": 1.2, "outer_atoms_move_out_from_slab_middle_A": {"Sb": -0.1}}, "ground_state": {"method": "r²SCAN", "program": "dft", "energy_above_hull_meV_per_atom": 6, "magnetic_order": "none"}, "notes_on_the_results": {"notes": ["HSE06 was run on a mesh that is coarse for a slab with no gap, so its band edges are less sure.", "Another cut of this face gives 1.62 J/m², as the mean of its two sides.", "Another cut of this face gives 1.59 J/m², as the mean of its two sides.", "The remaining notes are on the crystal's structure and ground state.", "Without spin–orbit coupling, a narrow gap in r²SCAN of a compound of Sb, Te, Hg or Tl can be too wide as well as too narrow."]}, "run_times": {"this_property": ["The learned potential PET-OMat, first guess at the structure, which DFT may not use (11 atoms): 9 s on 4 vCPUs (Intel Xeon).", "The learned potential PET-OMat, screening and relaxations of candidate slabs, 3 runs (at most 128 atoms): from 51 s (1 face) to 4.1 min (12 faces) on 16 vCPUs, summing to 5.8 min.", "r²SCAN single point, 28 runs: from 20 s (33 atoms, 25 k-points, cell with vacuum) to 4.9 min (66 atoms, 50 k-points, cell with vacuum) on 16 vCPUs, summing to 41 min.", "r²SCAN single point, 7 runs: from 31 s (11 atoms, 128 k-points) to 71 s (11 atoms, 140 k-points) on 4 vCPUs (Intel Xeon), summing to 6.0 min.", "r²SCAN relaxation in a fixed cell, 17 runs (cell with vacuum): from 14 s (22 atoms, 16 k-points, 5 steps) to 3.5 min (55 atoms, 25 k-points, 4 steps) on 16 vCPUs, summing to 25 min.", "HSE06 single point with band energies (11 atoms, 75 k-points, bands at 6 k-points): 30 s on 16 vCPUs (AMD EPYC).", "r²SCAN single point with band energies, 2 runs (11 atoms, bands at 1 k-point): 18 s (75 k-points) and 23 s (5×5×5 k-mesh) on 4 vCPUs (Intel Xeon).", "r²SCAN single point with band energies, 2 runs (66 atoms, cell with vacuum): 2.6 min (12 k-points, bands at 17 k-points) and 6.8 min (50 k-points, bands at 18 k-points) on 16 vCPUs.", "HSE06 single point, 6 runs (cell with vacuum): from 71 s (22 atoms, 16 k-points) to 11 min (44 atoms, 6 k-points) on 16 vCPUs, summing to 26 min.", "Together these used 29 vCPU-hours.", "These runs were for 6 cuts of its faces together."]}}